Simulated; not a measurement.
{"formula": "ScRh6SiAs3", "space_group": "P-6m2", "property": "relaxed structure and formation energy", "method": {"name": "r²SCAN", "program": "dft", "known_error": "On compounds other than oxides and halides in our tests, it missed measured formation enthalpies by 0.06 eV per atom and volumes by 1.6% on average. Its competing phases and elements may have used any of our builds. Put on one zero, their energies agreed within 0.13 meV per atom in nine of ten, but about one magnetic run in fifty ended in another state."}, "notes": ["A learned potential took the relaxation's first steps, and DFT finished it. No distortion of lower symmetry was looked for, except any that an order of spins or orbitals brings, so the crystal may be unstable against one.", "The hull is built from a list of measured and predicted phases of these elements, in the same method. Most of those were relaxed by a learned potential and then loosely by DFT, which in a few left the potential's cell as it was.", "In our tests the cohesive energies of 22 transition metals missed by 0.4 eV per atom on average, and a compound carries its elements' errors in proportion.", "The states at the Fermi level are averaged over about 0.1 eV.", "A label such as Rh1 counts that element's sites, in the structure's order.", "Our list of phases has no other structure of this formula, so none was compared."], "values": {"formation_energy_eV_per_atom": -0.805, "energy_above_hull_meV_per_atom": 0, "cohesive_energy_eV_per_atom": 5.35, "band_gap_eV": 0.0, "states_at_fermi_level_per_eV_per_atom": 0.5, "unenhanced_sommerfeld_coefficient_mJ_per_K2_per_mol_of_atoms": 1.18, "density_g_per_cm3": 9.29, "volume_Å3_per_atom": 14.88, "magnetic_order": "none", "dimensions_of_bonding": 3, "is_polar": false, "nearest_neighbours_Å": {"Rh–As": 2.39, "Rh–Si": 2.46, "Sc–As": 2.97}, "neighbours": {"Sc": "6 As at 2.97 Å and 6 Rh at 3.08 Å [ScAs₆ trigonal prism]", "Rh1": "1 Si at 2.46 Å, 4 As at 2.54 Å and 6 Rh (4 at 2.86 and 2 at 2.88 Å)", "Rh2": "2 As at 2.39 Å, 2 Si at 2.49 Å, 6 Rh (4 at 2.86 and 2 at 2.88 Å) and 2 Sc at 3.08 Å", "Si": "9 Rh (3 at 2.46 and 6 at 2.49 Å) [tricapped trigonal prism]", "As": "6 Rh (2 at 2.39 and 4 at 2.54 Å) and 2 Sc at 2.97 Å"}, "shortest_distances_of_other_pairs_Å": {"Sc–Sc": 3.7, "Si–Si": 3.7}, "lowest_mixture_of_other_formulas": [{"formula": "Sc4Rh7As6", "space_group": "Im-3m", "share_of_atoms": 0.386, "formation_energy_eV_per_atom": -1.035, "structure_is_from": "Alexandria"}, {"formula": "Rh2As", "space_group": "Fm-3m", "share_of_atoms": 0.364, "formation_energy_eV_per_atom": -0.525, "structure_is_from": "the Materials Project"}, {"formula": "Rh3Si2", "space_group": "P-3m1", "share_of_atoms": 0.227, "formation_energy_eV_per_atom": -0.858, "structure_is_from": "the Materials Project"}, {"formula": "RhAs2", "space_group": "P2_1/c", "share_of_atoms": 0.023, "formation_energy_eV_per_atom": -0.568, "structure_is_from": "the Materials Project"}], "energy_above_that_mixture_meV_per_atom": -7}, "structure": {"cell": {"a": 7.146, "c": 3.7}, "sites": [["Sc", "1a", 0, 0, 0], ["Rh", "3j", 0.5322, 0.4678, 0], ["Rh", "3k", 0.1988, 0.8012, 0.5], ["Si", "1c", "1/3", "2/3", 0], ["As", "3k", 0.8125, 0.1875, 0.5]], "relaxed_in": "r²SCAN", "before_relaxation": {"source": "a guess, made by putting other elements into another crystal's structure, and relaxing or resizing it with learned potentials", "space_group": "P-6m2", "cell": {"a": 7.124, "c": 3.712}, "sites": [["Sc", "1a", 0, 0, 0], ["Rh", "3j", 0.5319, 0.4681, 0], ["Rh", "3k", 0.1992, 0.8008, 0.5], ["Si", "1c", "1/3", "2/3", 0], ["As", "3k", 0.813, 0.187, 0.5]]}}, "notes_on_the_results": {"notes": ["Through its 6 As, Sc shares faces with 2 Sc, edges with 12 Rh, and corners with 12 Rh. Through its 4 As, Rh1 shares edges with 2 Sc and 4 Rh, and corners with 4 Sc and 12 Rh (Rh–As–Rh 71 to 135°). Through its 2 As, Rh2 shares edges with 2 Sc, and corners with 10 Rh (Rh–As–Rh 71 to 133°). That count leaves out Si.", "The formation energy is relative to hcp Sc (ferromagnetic in r²SCAN, unlike the real metal; the moments lower that metal by about 40 meV per Sc atom), fcc Rh, diamond Si and black As (not its usual form).", "The relaxed crystal is itself among the listed phases, one built by analogy with a form of CeRh₆SiAs₃.", "No lower state came from starting with parallel or opposed spins."]}, "run_times": {"relaxation_and_ground_state": ["The learned potential PET-MAD, first guess at the structure, which DFT may not use (11 atoms): 11 s on 4 vCPUs (AMD EPYC).", "r²SCAN single point, 9 runs (11 atoms): from 13 s (250 k-points, light settings) to 34 s (250 k-points, spin-polarised, light settings) on 4 vCPUs (AMD EPYC), summing to 3.2 min.", "r²SCAN single point, 4 runs (spin-polarised, light settings): from 16 s (11 atoms, 250 k-points) to 37 s (22 atoms, 180 k-points) on 16 vCPUs (AMD EPYC), summing to 1.8 min.", "r²SCAN relaxation (11 atoms, 270 k-points, 4 steps): 25 s on 4 vCPUs (AMD EPYC).", "r²SCAN single point with band energies (11 atoms, 396 k-points, bands at 132 k-points): 13 s on 16 vCPUs (AMD EPYC).", "Together these used 48 vCPU-minutes."]}}